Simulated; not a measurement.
{"formula": "K2CeBiSe4", "space_group": "P2/m", "property": "electric field gradients and quadrupole couplings", "method": {"name": "r²SCAN+rVV10", "program": "dft", "known_error": "In our tests on 74 crystals, none a known magnet or with a U, 83 quadrupole couplings lay typically 10% from the measured ones, but small ones can be far off, and in four salts with nearly degenerate d orbitals Fe's Mössbauer splittings were mostly 1.6 to 3 times too large."}, "notes": ["The gradients are for atoms at rest. Vzz is the tensor's principal value of largest size. A coupling is the size of eQVzz/h, for the isotope's tabulated quadrupole moment Q (Stone, IAEA, INDC(NDS)-0833, 2021, and for Bi arXiv:2503.19488). A site's number counts its element's sites in the structure's order. The gradients are calculated with harder PAW data than usual, which can change the gradients at elements other than Bi by about a tenth.", "Spin–orbit coupling is left out, which can move the gradients at and beside Ce and Bi. In our tests it moved some heavy elements' by next to nothing, and Bi's in Bi₂Se₃ by over half.", "The gradients are those of the magnetic state, whose order, uneven filling of the orbitals or slight distortion can give a site a gradient or an asymmetry that the structure's symmetry forbids. Where it makes a site's atoms differ, the largest is given. An NQR line leaves out the hyperfine field of that order, which would split it.", "The remaining notes are on the crystal's structure and ground state.", "r²SCAN leaves the 4f electron of trivalent Ce at the Fermi level, which can make an insulator a metal. A partly filled 4f shell has several states in r²SCAN, and a calculation can end in one that is up to 0.1 eV per atom above the lowest.", "The ground state leaves out spin–orbit coupling, which may narrow or close its gap.", "Beside the open 4f shell of trivalent Ce, Eu or Yb, the gap in r²SCAN+rVV10 usually opens at the 4f levels, and was 4 to 8 times too narrow in our tests on five oxides.", "r²SCAN+rVV10 can choose the wrong magnetic order, or give one to a crystal that really has none."], "caution": "The crystal's structure or ground state is in some doubt; see the notes after the results.", "structure": {"cell": {"a": 7.475, "b": 4.317, "c": 7.971, "beta": 108.2}, "sites": [["K", "1a", 0, 0, 0], ["K", "1e", 0.5, 0.5, 0], ["Ce", "1f", 0, 0.5, 0.5], ["Bi", "1g", 0.5, 0, 0.5], ["Se", "2m", 0.2403, 0, 0.7149], ["Se", "2n", 0.2635, 0.5, 0.2849]], "relaxed_in": "r²SCAN+rVV10", "starting_structure": "a calculated one from the Alexandria database"}, "values": {"sites": {"K1": {"Vzz_1e21_V_per_m2": -0.98, "asymmetry": 0.05, "isotope": "39K", "quadrupole_coupling_size_MHz": 1.42, "highest_NQR_line_MHz": 0.711}, "K2": {"Vzz_1e21_V_per_m2": -1.18, "asymmetry": 0.06, "isotope": "39K", "quadrupole_coupling_size_MHz": 1.72, "highest_NQR_line_MHz": 0.862}, "Ce": {"Vzz_1e21_V_per_m2": null}, "Bi": {"Vzz_1e21_V_per_m2": 4.47, "asymmetry": 0.76, "Vzz_axis": "at 38° to its shortest bond (to Se)", "isotope": "209Bi", "quadrupole_coupling_size_MHz": 45.6, "highest_NQR_line_MHz": 7.24}, "Se1": {"Vzz_1e21_V_per_m2": 14.7, "asymmetry": 0.05}, "Se2": {"Vzz_1e21_V_per_m2": -15.3, "asymmetry": 0.23}}}, "ground_state": {"method": "r²SCAN+rVV10", "program": "dft", "energy_above_hull_meV_per_atom": 1, "magnetic_order": "antiferromagnetic", "kind_of_order_is_decided_in_this_method": false}, "notes_on_the_results": {"notes": ["In 10²¹ V/m², Vzz comes out as +3.37 (asymmetry 0.01) at Ce. That isn't given as a value, since the f shell may be partly filled, and this calculation can't be relied on for which of its orbitals are filled.", "By Löwdin's projections, Bi's p orbital along the axis of Vzz holds 0.73 electrons, and the two across it 0.75 each on average. These counts move charge from anions to cations, so they compare only between sites with like neighbours, and to about 0.03 electron. In our tests an imbalance of under 0.2 electron followed the gradient poorly.", "The remaining notes are on the crystal's structure and ground state.", "The magnetic order is undecided, since the states that were compared may fill their orbitals differently."]}, "run_times": {"this_property": ["r²SCAN+rVV10 single point with electric field gradients (16 atoms, 84 k-points, spin-polarised, 800 eV cutoff): 76 s on 16 vCPUs (AMD EPYC).", "r²SCAN+rVV10 single point (16 atoms, 84 k-points, spin-polarised): 74 s on 16 vCPUs (AMD EPYC).", "Together these used 40 vCPU-minutes."]}}